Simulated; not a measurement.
{"formula": "BaCa3Mg8", "space_group": "R3m", "property": "optical response and colour of a metal", "method": {"name": "r²SCAN", "program": "dft", "known_error": "In our tests on 21 metals, its reflectance near 633 nm missed the measured one by 4 percentage points in the median, but by 19 to 28 in copper, TiN and AuAl₂, and in an earlier test by 38 in VN."}, "notes": ["The spectrum is that of independent particles, without local fields or spin–orbit coupling. The free electrons' damping isn't calculated, but taken as 0.1 eV. The transitions between bands are smeared by 0.1 eV, and their lifetimes, which would smooth peaks and dips, are left out.", "A reflectance is a flat surface's at normal incidence, and the colour is that of its mirror reflection in daylight. They and ε are means over polarisations. The film is free-standing and has that mean ε, and the sunlight is AM1.5G. The sphere is far smaller than the wavelength, and a value for a range is a mean over photon energy. The dip is the lowest clear local minimum from 390 to 750 nm, and its place is only rough.", "The lowest plasmon is taken as the first energy at which ε₁ rises through zero with an ε₂ under 2, or under 5 if that zero is sharp. The strongest peak of energy loss can lie far higher. Over 8 eV ε₁ often grazes zero, so the plasmon can be many eV wide, and another zero could have counted. Its energy hasn't been tested against measurement."], "values": {"unscreened_plasma_energy_of_free_electrons_eV": 3.57, "least_unscreened_plasma_energy_over_polarisations_eV": 3.51, "polarisation_of_plasmon_and_onset": "none, as they are those of the mean ε", "lowest_plasmon_eV": 9.62, "interband_onset_eV": null, "reflectance_percent": {"450 nm": 52, "550 nm": 76, "633 nm": 82, "650 nm": 82}, "permittivity_at_633_nm": {"ε1": -14, "ε2": 6.3}, "dip_in_reflectance": {"wavelength_nm": 460, "reflectance_percent": 51}, "interband_ε2": {"0.5 eV": 86, "0.75 eV": 51, "1 eV": 47, "1.25 eV": 26, "1.5 eV": 14, "2 eV": 5.8, "3 eV": 6.5, "5 eV": 2.2}, "plasmonic_quality_−ε1/ε2_at_633_nm": 2.2, "colour_CIELAB": {"L*": 89, "a*": 0, "b*": 18, "C*": 18}, "sunlight_absorbed_by_an_opaque_piece_percent": 23, "daylight_through_a_10_nm_film_percent": 51, "width_of_hyperbolic_range_eV": 0.0, "absorption_of_a_small_sphere_in_water_um2_per_um3": {"400 to 700 nm": 31, "700 to 1350 nm": 2.9}, "mean_interband_ε2_from_800_to_2500_nm": 41}, "structure": {"cell": {"a": 6.311, "c": 31.041}, "sites": [["Ba", "3a", 0, 0, 0], ["Ca", "3a", 0, 0, 0.1261], ["Ca", "3a", 0, 0, 0.4991], ["Ca", "3a", 0, 0, 0.6224], ["Mg", "3a", 0, 0, 0.3114], ["Mg", "3a", 0, 0, 0.8124], ["Mg", "9b", 0.1656, 0.8344, 0.3978], ["Mg", "9b", 0.1681, 0.8319, 0.8933]], "relaxed_in": "r²SCAN", "starting_structure": "a calculated one from the Alexandria database"}, "ground_state": {"method": "r²SCAN", "program": "dft", "energy_above_hull_meV_per_atom": 16, "magnetic_order": "none"}, "notes_on_the_results": {"notes": ["The free electrons' plasma energy is 3.57 eV (3.6 across c and 3.5 along c). With the transitions between bands, the lowest plasmon lies at 9.62 eV, where the mean ε₁ rises through zero and ε₂, with the free electrons' part, is 0.15.", "Up to 8 eV, the mean ε₂ of the transitions between bands has a local peak of 7.6 at 2.8 eV. It is already over 1 at 0.3 eV, the lowest energy that is looked at, so no onset is given. A clear window, in which it stays under 1 just above the plasmon, is looked for only where the plasmon lies under 5 eV.", "Between 0.5 and 5 eV, a small sphere of it in water absorbs with its most prominent peak at 3.84 eV, where its cross-section for each volume is 143 μm² per μm³ and ε is −3.4 + 2.8i. By 5 eV that cross-section has risen further, to 227. The sphere's plasmon needs ε₁ near −3.5 and a small ε₂."]}, "run_times": {"this_property": ["r²SCAN single point with independent-particle optics (12 atoms, 196 k-points, 180 bands, k·p interpolation between the k-points): 2.4 min on 4 vCPUs (AMD EPYC)."]}}